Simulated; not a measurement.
{"formula": "Ba2TeSe2", "space_group": "I4/mmm", "property": "point defect", "of": {"defect": "I on Se's site"}, "method": {"name": "r²SCAN+rVV10 supercell at one k-point, searched from several starting structures in PBEsol, corrected for its size, and set against HSE06's band edges", "program": "VASP 6.6.1, with our DFT code for the band edges and the permittivity, and pydefect 0.10.1 for the correction"}, "notes": ["Charges from +1 to −1 were calculated, in a supercell of 50 atoms whose images lie 11.0 Å apart. There, at one mean-value k-point, away from Γ, VASP relaxed eleven defect structures with PBEsol, and then, with r²SCAN+rVV10, the best at each charge that the defect held. A relaxation stops, often at its first step in the second functional, once it is predicted to gain under 4 meV more in the first or 8 meV in the second, and that gain is counted. One that runs out of steps may have up to 50 meV left. The size correction (after Kumagai and Oba) uses a static permittivity of 12 to 27 by axis.", "I₂ is taken as no richer than at 1000 K and 1 bar, and all else is at 0 K.", "The remaining notes are on the crystal's structure and ground state.", "The gap in r²SCAN+rVV10 is typically 20 to 30% too narrow, by our tests."], "caution": "Some of these results are doubtful; see the notes after them.", "structure": {"cell": {"a": 4.527, "c": 16.624}, "sites": [["Ba", "4e", 0, 0, 0.3676], ["Te", "2a", 0, 0, 0], ["Se", "4e", 0, 0, 0.1709]], "relaxed_in": "r²SCAN+rVV10", "starting_structure": "a calculated one from the Alexandria database"}, "values": {"host_band_gap_eV": 1.97, "stable_charges": [1, 0, -1], "transition_levels": [{"charges": "+1/0", "above_valence_band_eV": 1.07, "below_conduction_band_eV": 0.9, "kind": "electron localised at the defect"}, {"charges": "0/-1", "above_valence_band_eV": null, "below_conduction_band_eV": null}], "formation_energy_with_fermi_level_at_valence_band_top_eV": {"+1": 0.23, "0": 1.3, "-1": 2.97}, "formation_energy_with_fermi_level_in_mid_gap_eV": 1.21, "growth_for_these_energies": {"favours_the_defect": "most", "chemical_potentials_from_elements_at_0_K_eV": {"I": -1.06, "Se": -0.45}, "in_equilibrium_with": ["the phases into which the crystal would decompose, in its place", "I₂ gas at 1000 K and 1 bar", "elemental Te", "solid BaSe from the Materials Project", "solid BaTe₃ from the Materials Project"]}, "unpaired_electrons": {"+1": 0, "0": 1, "-1": 0}, "capture_of_a_carrier": {"charge_before": 0, "captures": "hole", "zero_phonon_line_eV": 1.07, "relaxation_energy_eV": 0.84, "mean_phonon_energy_meV": 16, "huang_rhys_factor": 52.9, "classical_barrier_to_nonradiative_capture_eV": 0.02, "emission_peak_if_radiative_eV": null, "emission_width_at_300_K_eV": null}}, "ground_state": {"method": "r²SCAN+rVV10", "program": "our DFT code", "energy_above_hull_meV_per_atom": 30, "magnetic_order": "none"}, "notes_on_the_results": {"notes": ["Aligned by the mean electrostatic potential, HSE06's valence-band top lies 0.29 eV below r²SCAN+rVV10's, and its conduction-band bottom 0.19 eV above r²SCAN+rVV10's, whose gap is 1.49 eV with the supercell's settings. These values leave out spin–orbit coupling, which narrows the ground state's gap by 0.09 eV. Unless it is said below, a deep level stays put while those edges move, so its depth changes by that edge's shift.", "At the level (+1/0) the electron is localised in an antibonding orbital around one Te (one with 1 I and 1 Se neighbours). Its energy is taken from the orbital that it fills, in the distorted cell with that orbital empty, since r²SCAN would spread it out, and moves with the conduction-band bottom from r²SCAN to HSE06. The level (0/−1) isn't settled, since if the localised electron comes out too deep, it comes out too near the conduction band. The crossing (+1/−1) doesn't depend on that, and lies 1.37 eV above the valence-band top.", "At a charge of +1, it has 1 Te at 3.24 Å and 5 Ba at 3.41 to 3.47 Å, where Se had 1 Te at 2.84 Å and 5 Ba at 3.27 Å. At a charge of −1, it has 5 Ba at 3.13 to 3.47 Å, 1 Te at 3.45 Å and 4 Se at 3.74 to 3.78 Å, where Se had 1 Te at 2.84 Å and 5 Ba at 3.27 Å, and lies 0.7 Å off the site. At a charge of 0 the defect has the localised electron. 41% of its orbital is on one Te, with 30% on one Se, 11% on one I and 7% on one Ba, up to 6.1 Å away. The Te's bond to Se, of 2.63 Å, lengthens by 0.37 Å, and its bond to I, of 3.24 Å, lengthens by 0.15 Å.", "These energies put the crystal 30 meV per atom above its competing phases of other formulas, so it is taken as level with them, which narrows the chemical potentials' range or fixes them.", "At a charge of 0 the defect can capture a hole from the valence-band top, which frees 1.07 eV. The atoms then move, by 5.6 amu^½ Å in mass-weighted distance, and give 0.84 eV to phonons, so the emission peaks at 0.23 eV. Of that relaxation, 0.15 eV is the correction for the cell's size, mostly for the ions' polarisation beyond it. The motion and its forces are only those within the cell. By the forces that set off that motion, the phonons' mean energy is 16 meV, and so the Huang–Rhys factor is 53. That makes the band 0.27 eV wide at half its height in the cold, and 0.50 eV at 300 K. The two states' parabolas cross 0.02 eV up, which is the classical barrier to capture without light. Any error in HSE06's gap passes into these energies. Stiff modes rule the phonons' mean energy, so the Huang–Rhys factor is a lower bound. By these energies so much of what the capture frees goes to phonons that it would hardly give light, so its peak and width are only for information. In our tests in GaN, this method's emission peaks were 0.15 to 0.9 eV too low.", "By this method an electron also traps itself in the perfect crystal, by 0.31 eV, so no more than the rest of its depth binds it to the defect.", "These numbers aren't settled, and are only for information. Counted from the valence-band top, the runs put the level (0/−1) at 1.67 eV.", "The charge 0 is stable by only 0.30 eV, which is within this method's error, so it may not be stable at all. Only the nearest neighbours are listed, so longer bonds may be left out."], "on_the_method": {"known_error": "Twenty donors' levels were 0.15 eV from measured ones on average, but the seven deeper than 0.1 eV were 0.4 off and the worst 1.4; formation energies were 0.5 eV off for Schottky and Frenkel pairs, nearly all in halides, and a like calculation of neutral oxygen vacancies was 0.8 eV off."}}, "run_times": {"this_property": ["Our DFT code, r²SCAN single point, 2 runs (5 atoms): 6 s (75 k-points) and 6 s (243 k-points) on 4 vCPUs (AMD EPYC).", "Our DFT code, r²SCAN single point with band energies, 3 runs (5 atoms, 75 k-points): from 7 s (bands at 16 k-points) to 11 s (bands at 56 k-points) on 4 vCPUs (AMD EPYC), summing to 25 s.", "Our DFT code, HSE06 single point with band energies (5 atoms, 75 k-points, bands at 5 k-points): 60 s on 16 vCPUs (Intel Xeon).", "Our DFT code, r²SCAN single point with band energies (5 atoms, 147 k-points, bands at 4 k-points): 6 s on 4 vCPUs (Intel Xeon).", "Our DFT code, r²SCAN DFPT Γ-point phonons, permittivity and Born charges with their ground state (5 atoms, 100 k-points, 600-point k-mesh for the density and further k-points of its own for the field's response): 98 s on 4 vCPUs (Intel Xeon).", "pydefect, finite-size charge corrections, 25 runs: 2 to 5 s each on 4 vCPUs (AMD EPYC), summing to 86 s.", "Its runs, timed or not, include those on the perfect crystal, and any on an element, but not those behind its hull of competing phases."]}}